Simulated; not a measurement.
{"formula": "Ge4Se3S", "space_group": "P-1", "property": "point defect", "of": {"defect": "Se vacancy", "site": ["Se", "2i", 0.3034, 0.2988, 0.3547]}, "method": {"name": "r²SCAN+rVV10 supercell at one k-point, searched from several starting structures in PBEsol, corrected for its size, and set against HSE06's band edges, with the energies of the states that are stable or nearly so from a larger supercell of 144 atoms", "program": "VASP 6.6.1, with our DFT code for the band edges and the permittivity, and pydefect 0.10.1 for the correction", "known_error": "Seven anion vacancies' levels were 0.6 eV from measured ones on average; formation energies were 0.5 eV off for Schottky and Frenkel pairs, nearly all in halides, and a like calculation of neutral oxygen vacancies was 0.8 eV off; those tests had no larger supercell."}, "notes": ["The remaining notes are on the crystal's structure and ground state.", "The gap in r²SCAN+rVV10 is typically 20 to 30% too narrow, by our tests."], "caution": "Some of these results are doubtful; see the notes after them.", "values": {"host_band_gap_eV": 1.45, "stable_charges": [2, 0, -1, -2], "further_charges_may_be_stable": true, "transition_levels": [{"charges": "+2/0", "above_valence_band_eV": 0.46, "below_conduction_band_eV": 0.99}, {"charges": "0/-1", "above_valence_band_eV": 0.81, "below_conduction_band_eV": 0.64}, {"charges": "-1/-2", "above_valence_band_eV": 0.9, "below_conduction_band_eV": 0.56}], "formation_energy_with_fermi_level_at_valence_band_top_eV": {"+2": 0.95, "+1": 1.61, "0": 1.88, "-1": 2.69, "-2": 3.59}, "formation_energy_with_fermi_level_in_mid_gap_eV": 1.88, "growth_for_these_energies": {"favours_the_defect": "most", "chemical_potentials_from_elements_at_0_K_eV": {"Se": -0.48}, "in_equilibrium_with": ["the phases into which the crystal would decompose, in its place", "elemental Ge", "solid GeS₂ from the Materials Project"]}, "unpaired_electrons": {"+2": 0, "0": 0, "-1": 1, "-2": 0}, "capture_of_a_carrier": {"charge_before": 2, "captures": "electron", "zero_phonon_line_eV": 0.8, "relaxation_energy_eV": 0.32, "mean_phonon_energy_meV": 9, "huang_rhys_factor": 34.0, "classical_barrier_to_nonradiative_capture_eV": 0.19, "emission_peak_if_radiative_eV": 0.49, "emission_width_at_300_K_eV": 0.3}}, "structure": {"cell": {"a": 5.877, "b": 5.877, "c": 11.481, "alpha": 101.78, "beta": 102.24, "gamma": 100.62}, "sites": [["Ge", "2i", 0.1279, 0.2457, 0.1247], ["Ge", "2i", 0.2415, 0.6162, 0.6207], ["Ge", "2i", 0.244, 0.8698, 0.3799], ["Ge", "2i", 0.3624, 0.255, 0.8678], ["Se", "2i", 0.2074, 0.6968, 0.1511], ["Se", "2i", 0.2975, 0.8065, 0.8499], ["Se", "2i", 0.3034, 0.2988, 0.3547], ["S", "2i", 0.1889, 0.2113, 0.6501]], "relaxed_in": "r²SCAN+rVV10", "starting_structure": "an ordered model of a disordered alloy, made by putting other elements into a structure from the Materials Project or the Crystallography Open Database and relaxing it with the learned potential PET-OMat"}, "ground_state": {"method": "r²SCAN+rVV10", "program": "our DFT code", "energy_above_hull_meV_per_atom": 31, "magnetic_order": "none"}, "notes_on_the_results": {"notes": ["Charges from +2 to −2 were calculated, in a supercell of 64 atoms whose images lie 11.8 Å apart. There, at one mean-value k-point, away from Γ, VASP relaxed 28 defect structures with PBEsol, and then, with r²SCAN+rVV10, the best at each charge that the defect held. A relaxation stops, often at its first step in the second functional, once it is predicted to gain under 4 meV more in the first or 8 meV in the second, and that gain is counted. One that runs out of steps may have up to 50 meV left. The size correction (after Kumagai and Oba) uses a static permittivity of 17 to 22 by axis. Each of three sites of Se had its own search through the charges. The numbers here are for the site Se3, on which the defect costs least in r²SCAN+rVV10, to within 0.1 eV, in mid-gap.", "Aligned by the mean electrostatic potential, HSE06's valence-band top lies 0.15 eV below r²SCAN+rVV10's, and its conduction-band bottom 0.21 eV above r²SCAN+rVV10's, whose gap is 1.10 eV with the supercell's settings. Unless it is said below, a deep level stays put while those edges move, so its depth changes by that edge's shift.", "With r²SCAN+rVV10, VASP also relaxed the states that are stable or nearly so in a larger supercell, of 144 atoms whose images lie 15.6 Å apart, and corrected them likewise. That changed their energies by −0.05 eV at +2, −0.01 eV at +1, +0.03 eV at 0, −0.05 eV at −1 and −0.10 eV at −2. The results include those changes, while the structures, the relaxation that follows a capture and any other state's energy are the first cell's. Counting from the valence-band top, the first cell alone gave (+2/0) at 0.42 eV; (0/−1) at 0.89 eV; (−1/−2) at 0.95 eV.", "The level (+2/0) takes more than one electron at once (negative U), and there the charge +1 lies 0.19 eV higher.", "At a charge of +2, its 3 nearest Ge (at first 2.56 Å away) move by 0.5 to 0.7 Å outwards. At a charge of 0, its 3 nearest Ge (at first 2.56 Å away) move by 0.3 to 0.6 Å inwards. At a charge of −1, with one unpaired electron and 40% of the atoms' spin on one Ge, one Ge atom nearby moves 2.0 Å, into the empty site, and then has 2 Ge at 2.57 to 2.63 Å and 1 Se at 2.60 Å. At a charge of −2, one Ge atom nearby moves 1.9 Å towards the site, and then has 2 Ge at 2.59 to 2.63 Å and 1 Se at 2.67 Å.", "These energies put the crystal 31 meV per atom above its competing phases of other formulas, so it is taken as level with them, which narrows the chemical potentials' range or fixes them.", "At a charge of +2 the defect can capture an electron from the conduction-band bottom, which frees 0.80 eV. The atoms then move, by 8.2 amu^½ Å in mass-weighted distance, and give 0.32 eV to phonons, so the emission peaks at 0.49 eV. Of that relaxation, 0.02 eV is the correction for the cell's size, mostly for the ions' polarisation beyond it. The motion and its forces are only those within the cell. By the forces that set off that motion, the phonons' mean energy is 9 meV, and so the Huang–Rhys factor is 34. That makes the band 0.13 eV wide at half its height in the cold, and 0.30 eV at 300 K. The two states' parabolas cross 0.19 eV up, which is the classical barrier to capture without light. Any error in HSE06's gap passes into these energies. This capture is at the level (+2/+1), 0.65 eV above the valence-band top and 0.80 eV below the conduction-band bottom. That isn't among the levels above, since the state at a charge of +1 misses being stable by 0.19 eV where it comes nearest. In that state, with one unpaired electron and 49% of the atoms' spin on one Ge, its 3 nearest Ge (at first 2.56 Å away) move by up to 0.7 Å outwards and 0.2 Å inwards. Stiff modes rule the phonons' mean energy, so the Huang–Rhys factor is a lower bound. In our tests in GaN, this method's emission peaks were 0.15 to 0.9 eV too low.", "The levels on the other sites are only for information, and are from r²SCAN+rVV10's energies in the first supercell, counted from HSE06's valence-band top. On Se1 it costs 0.04 eV less in mid-gap, and has (+2/0) at 0.33 eV. On Se2 it costs 0.04 eV less in mid-gap, and has (+2/0) at 0.33 eV. Another site is within 0.1 eV of the cheapest somewhere in the gap, and its acceptor level may differ from the reported site's by over 0.25 eV, so the real crystal may have both sites' levels.", "The charge −1 is stable by only 0.04 eV, which is within this method's error, so it may not be stable at all. At a charge of −1 it has in effect become Ge on Se's site beside a vacancy of Ge. No barrier to that change was calculated, so a plain vacancy may persist, with other levels. Only the nearest neighbours are listed, so longer bonds may be left out. An element's sites are numbered in the order in which the structure lists them."]}, "run_times": {"this_property": ["Our DFT code, r²SCAN single point (16 atoms, 32 k-points): 13 s on 4 vCPUs (AMD EPYC).", "Our DFT code, r²SCAN single point (16 atoms, 140 k-points): 18 s on 16 vCPUs (AMD EPYC).", "Our DFT code, r²SCAN single point with band energies, 3 runs (16 atoms): from 8 s (60 k-points, bands at 4 k-points) to 20 s (32 k-points, bands at 133 k-points) on 16 vCPUs (AMD EPYC), summing to 41 s.", "Our DFT code, r²SCAN single point with band energies (16 atoms, 32 k-points, bands at 15 k-points): 17 s on 4 vCPUs (AMD EPYC).", "Our DFT code, HSE06 single point with band energies (16 atoms, 60 k-points, bands at 9 k-points): 6.8 min on 32 vCPUs (AMD EPYC).", "Our DFT code, r²SCAN DFPT Γ-point phonons, permittivity and Born charges with their ground state (16 atoms, 84 k-points, 216-point k-mesh for the density and further k-points of its own for the field's response): 7.6 min on 16 vCPUs (AMD EPYC).", "pydefect, finite-size charge corrections, 32 runs: 2 to 4 s each on 4 vCPUs, summing to 75 s.", "Its runs, timed or not, include those on the perfect crystal, and any on an element, but not those behind its hull of competing phases."]}}